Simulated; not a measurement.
{"fragment": "N2O", "formula": "N2O", "covered_by": "O*, 10 in the cell, or 9.8 a nm²", "face": "Ru(0001)", "about": "Part of a network of reactions for the thermal atomic layer deposition of Ru on itself. The slab was cut from the crystal at rev-vdW-DF2's lattice (a = 2.711, c = 4.276 Å), and is 6.4 Å thick, with its lowest 50% of atoms held. In rev-vdW-DF2's tests of this slab with Cl, CO and an adatom, a finer k-mesh than the energies' moved an energy of adsorption by up to 0.01 eV (0.5%), a wider cell (where the site was the same) by 0.01 eV (0.6%), and more held layers by 0.07 eV (3.3%), where the percentages are of those energies' mean size.", "method": "Plane-wave PAW DFT in our DFT code. rev-vdW-DF2 made the structures and vibrations, from starts that learned potentials proposed, and r²SCAN+rVV10, optB88-vdW and RPBE are single points on those structures. optB88-vdW is close kin to rev-vdW-DF2, so their agreement shows little. RPBE has no dispersion, so it binds large fragments too weakly, to the slab and to each other. A star marks what is adsorbed. Energies are electronic, with no zero-point energy unless they say so. PET-MAD ran with D3 dispersion. The slab is Ru64, with its lowest 32 atoms held, in a cell of 1.02 nm² by 25 Å, with a dipole correction. Its k-mesh is 2×2 shifted for structures and 3×3 shifted for energies, which are extrapolated from a Gaussian smearing of 0.2 eV. Each energy had a search for lower electronic states. rev-vdW-DF2's also tested for a magnet, and the other methods have spin only where it found one. In a bond or a structure the slab's atoms are marked (s) and the layer's (l), and z is from the slab's highest atom under the layer alone. Atoms count as bonded within 1.22 times the sum of their covalent radii plus 0.1 Å, and hollows of different stacking aren't told apart. Wavenumbers are with the slab held still, so by the reduced mass the stretch of a bond to one of its atoms is too low, by up to about half where that atom is much the lighter. The layer is held still too, so the stretch of a heavy atom's bond to one of its light atoms can be several times too low. The layer's copies are spectators, and whatever the equation names is added to them. Every structure has that same count, which stay whole on the slab but are arranged anew, and its energy is taken against the layer alone, as its own search arranged it, which needn't be the lowest way. What is added can squeeze the spectators into the rest of a small cell, which can cost more than on a wide face at this coverage. Only a metal atom that is added, bare or in a complex, may bond to spectators, and not if one of its ligands is their like. Any other bond to one counts as another species, and so as another step. Whether such a layer would form, or last at a process's temperature, isn't tested here.", "the_layer_alone_in_rev-vdW-DF2": {"copies_by_their_bonds": {"O to 3 Ru": 10}}, "known_errors": ["Against 9 binding energies of H, O and small molecules on Ru, Rh and Ir, derived from measurements, the mean absolute error was 0.33 eV (29% of the mean size) in rev-vdW-DF2, 0.49 (43%) in r²SCAN+rVV10, 0.33 (29%) in optB88-vdW and 0.29 (25%) in RPBE. In rev-vdW-DF2, all of them were too strong. RPBE's error is mostly that of NH₃ and two alkanes, which it binds too weakly or not at all. In rev-vdW-DF2, 7 differences between them of over 0.2 eV (0.61 on average) were 25% off, and 100% had the right sign. So rev-vdW-DF2 missed our pass mark (0.2 eV and 25%, with differences under 50% off and 85% right in sign). Trends between faces are barely tested. No measured case had a halogen, a precursor or a large ligand, or was on Mo or a compound.", "That check is of clean faces. Among spectators only two values were checked, water's binding among O on Ru and CO's barrier to burning among O on Rh (with 0.44 of a layer, against the measured 0.5), and the mean absolute error was 0.18 eV (20% of the mean size) in rev-vdW-DF2, 0.33 (37%) in r²SCAN+rVV10, 0.18 (21%) in optB88-vdW and 0.27 (30%) in RPBE. These are too few for a pass.", "A lower arrangement may exist. A fragment that is no step's reactant has seldom had such a start.", "Of 161 random states and tops on covered faces, a search twice as long from another seed found one lower by over 0.1 eV for 29 (18%), by 1.12 eV at most, and only a higher one for 25. It found one for 1 of the 2 that had none.", "In 14 random cases with no spin in the narrower cells, VASP's r²SCAN+rVV10 gave the saddles' heights over their two ends within 0.008 eV of this program's on average (1.0% of their mean size), and 0.04 eV at worst."], "search": "The learned potential PET-MAD relaxed 56 starts, and then 32 changes to the lowest. The starts brought the free molecule down onto the layer or into a hole in it, or took its poses from the clean face, so a lower form may lie behind a barrier. Another learned potential relaxed the lowest again. DFT relaxed 6 of the proposed structures.", "reaction": "N2O(g) → N2O*", "its_energy_eV": {"covered": {"rev-vdW-DF2": -0.72, "r²SCAN+rVV10": -0.89, "optB88-vdW": -0.73, "RPBE": -0.07, "range": "0.82 eV, 136% of their mean size (0.17 eV without RPBE)", "signs": "agree"}, "clean": {"rev-vdW-DF2": -1.25, "r²SCAN+rVV10": -1.47, "optB88-vdW": -1.22, "RPBE": -0.2}}, "rise_from_the_clean_face_eV": {"rev-vdW-DF2": 0.53, "r²SCAN+rVV10": 0.57, "optB88-vdW": 0.49, "RPBE": 0.13, "range": "0.44 eV, 102% of their mean size (0.08 eV without RPBE)", "signs": "agree"}, "entrance": "PET-MAD pressed the molecule through the layer onto the slab and lifted it off in several ways, and DFT relaxed only the highest point of the lowest one or two, with the height of its centre held and springs that keep its bonds from stretching far, which can raise it. A point whose layer then moved by over 0.8 Å is passed over, so the easiest way in may be lower. It lay 2.7 Å from the slab, and at -0.08 eV against the free molecule in rev-vdW-DF2. So no clear barrier over the gas was seen, but the potential may hide one further in.", "in_rev-vdW-DF2": {"bonded": "N to 1 Ru", "bonded_on_the_clean_face": "N to 3 Ru; N to 1 Ru; O to 1 Ru", "bonds_to_the_slab_Å": {"N1–Ru(s)": [2.06]}, "own_bonds_Å": {"N1–N2": 1.14, "N2–O3": 1.18}, "bader_charge_e": -0.04, "bader_charges_e": {"N1": -0.07, "N2": 0.31, "O3": -0.28}, "work_function_eV": {"the_layer_alone": 6.38, "with_it": 5.96}, "wavenumbers_cm-1": "29 31 173 176 217 478 483 1295 2325", "to_the_nearest_spectators_Å": ["N1–O(l) 3.09", "N1–O(l) 3.10", "N1–O(l) 3.11"], "structure_Å": "N1 0.00 0.00 1.95; N2 -0.05 -0.24 3.06; O3 -0.10 -0.46 4.22; Ru(s) 0.02 0.10 -0.11; O(l) 2.64 -1.40 1.14; O(l) 0.02 -3.05 1.34; O(l) -2.59 -1.54 1.16"}, "doubts": ["Some of these results are doubtful; see the notes after them."], "notes_on_the_results": {"doubts": ["In rev-vdW-DF2 2 of 5 starts of N2O* on the clean face didn't stay as they were. The lowest of those became N2* + O*, 2.79 eV below the given state, which may be short-lived."]}, "run_times": ["a search for a fragment's layers with the learned potential PET-MAD (82 atoms): 707 s on 16 vCPUs (AMD EPYC).", "anneals by molecular dynamics, and relaxations with a learned potential, and not DFT (74 atoms): 107 s on one shared H100.", "relaxations with a learned potential, and not DFT, 2 runs (74 to 77 atoms): 1 s each on one shared H100.", "rev-vdW-DF2 relaxation of a slab in our DFT code, 10 runs (74 to 77 atoms): 36 to 283 s each on 16 vCPUs (AMD EPYC, Intel Xeon).", "rev-vdW-DF2 single point on a slab in our DFT code, with a search for lower electronic states, 5 runs (74 to 77 atoms): 19 to 491 s each on 16 vCPUs (AMD EPYC, Intel Xeon).", "a search for a fragment's poses with the learned potential PET-MAD (67 atoms): 562 s on 16 vCPUs (AMD EPYC).", "a search for a fragment's poses among spectators with the learned potential PET-MAD (77 atoms): 368 s on 16 vCPUs (Intel Xeon).", "r²SCAN+rVV10 single point on a slab in our DFT code, with a search for lower electronic states, 3 runs (74 to 77 atoms): 116 to 240 s each on 16 vCPUs (AMD EPYC, Intel Xeon).", "optB88-vdW single point on a slab in our DFT code, with a search for lower electronic states, 3 runs (74 to 77 atoms): 38 to 98 s each on 16 vCPUs (AMD EPYC, Intel Xeon).", "RPBE single point on a slab in our DFT code, with a search for lower electronic states, 3 runs (74 to 77 atoms): 33 to 121 s each on 16 vCPUs (AMD EPYC, Intel Xeon).", "rev-vdW-DF2 force constants of an adsorbate by finite differences in our DFT code (77 atoms): 439 s on 16 vCPUs (Intel Xeon).", "rev-vdW-DF2 relaxation with a molecule's height held in our DFT code, with the learned potential PET-MAD choosing the steps, 2 runs (77 atoms): 92 to 142 s each on 16 vCPUs (AMD EPYC, Intel Xeon)."]}